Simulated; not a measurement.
{"formula": "SrSe", "space_group": "R3m", "property": "refractive index and optical absorption", "method": {"name": "r²SCAN+rVV10 by independent particles, moved to HSE06's gap, without excitons, local fields, phonons or spin–orbit coupling", "program": "dft", "known_error": "In our tests on 54 crystals with direct gaps over 1.2 eV, it missed the refractive index measured below the gap by 3% on average, while Abbe numbers were about a quarter too high, and absorption near the edge was often only half the measured."}, "notes": ["The onsets share the error of HSE06's gap. In our tests on 150 semiconductors to which it gave 1 to 4 eV, HSE06 missed the measured gap by 0.3 eV on average, and was up to about 1 eV too narrow in ionic ones.", "The remaining notes are on the crystal's structure and ground state.", "The gap in r²SCAN+rVV10 is typically 20 to 30% too narrow, by our tests."], "caution": "Some of these results are doubtful; see the notes after them.", "structure": {"cell": {"a": 4.324, "c": 22.713}, "sites": [["Sr", "3a", 0, 0, 0], ["Sr", "3a", 0, 0, 0.1693], ["Se", "3a", 0, 0, 0.4165], ["Se", "3a", 0, 0, 0.5859]], "relaxed_in": "r²SCAN+rVV10", "starting_structure": "a calculated one from the Alexandria database"}, "values": {"refractive_index_at_long_wavelengths": 2.19, "electronic_permittivity": 4.81, "refractive_index_at_589_nm": 2.31, "refractive_index_at_589_nm_by_polarisation": {"across c": 2.28, "along c": 2.36}, "birefringence_at_long_wavelengths": 0.065, "birefringence_at_589_nm": 0.083, "abbe_number": 14, "onset_of_direct_absorption_at_1_per_μm_eV": 3.57, "onset_above_band_gap_eV": 0.39, "onset_of_direct_absorption_at_10_per_μm_eV": 3.72, "direct_absorption_at_589_nm_per_μm": 0, "efficiency_of_an_ideal_solar_cell_0.5_μm_thick_by_direct_absorption_percent": 0.9}, "measured": ["Measured on SrSe (rock-salt, Fm-3m): electronic permittivity 4.9.", "Measured on SrSe (Fm-3m): electronic permittivity 4.24.", "Measured on SrSe (rock-salt, Fm-3m): electronic permittivity 4.8.", "Measured on SrSe (Fm-3m): refractive index 2.22 (at 589 nm).", "Measured on SrSe (Fm-3m): refractive index 2.252 (at 540 nm).", "Measured on SrSe (Fm-3m): refractive index 2.19 (at 656 nm)."], "ground_state": {"method": "r²SCAN+rVV10", "program": "dft", "energy_above_hull_meV_per_atom": 101, "magnetic_order": "none"}, "notes_on_the_results": {"notes": ["Every transition is moved up by 0.39 eV, which makes the least direct gap 3.53 eV, as in HSE06. The band gap in HSE06 is 3.18 eV, and without phonons nothing is absorbed between the two.", "The transition across r²SCAN+rVV10's least direct gap, at Γ, is allowed: its Kane energy 2|p|²/m is 5.07 eV, as a mean over polarisations (0.00 across c and 15 along c).", "The polarisations' onsets lie close together: their spread, from where one reaches 1 per μm to where all do, is 0.07 eV.", "Up to 11 eV, the mean ε₂, smoothed by 0.1 eV, has peaks of 4.5 at 4.5 eV, 7.5 at 5.8 eV and 7.7 at 7.4 eV.", "Sunlight (AM1.5G) offers 1.1 mA/cm² above the band gap of 3.18 eV, of which a film 500 nm thick on a mirror, with no reflection at its front, absorbs 0.3 by direct transitions. With only the radiative loss of a perfect absorber with that gap, a film's efficiency would be 0.9%. With so indirect a gap a real film also absorbs with a phonon's help, as silicon does, and could be far more efficient.", "Spin–orbit coupling, which is left out, narrows the band gap by 0.06 eV, and may move the onsets by as much.", "The remaining notes are on the crystal's structure and ground state.", "The crystal lies 101 meV per atom above another structure of this formula, a measured one (COD 9008729) in space group Fm-3m."]}, "run_times": {"this_property": ["HSE06 single point with band energies (4 atoms, 81 k-points, bands at 3 k-points): 17 s on 16 vCPUs (Intel Xeon).", "r²SCAN+rVV10 single point with independent-particle optics (4 atoms, 196 k-points, 59 bands, k·p interpolation between the k-points): 35 s on 4 vCPUs (Intel Xeon).", "r²SCAN+rVV10 single point with independent-particle optics (4 atoms, 196 k-points, 1 k-point for the optics, 20 empty bands): 23 s on 4 vCPUs (Intel Xeon).", "Together these used 8.4 vCPU-minutes."]}}